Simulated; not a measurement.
{"formula": "Cs2VCl5F", "space_group": "I4mm", "property": "Bader charges", "method": {"name": "r²SCAN+U+rVV10 (U = 1 eV on V), with Bader's analysis of the density", "program": "our DFT code", "known_error": "In our tests on over 100 crystals, our DFT code's and VASP's mean charges of an element differed by 0.01 e in the median, and by about 0.3 e at most, in perchlorates, where our DFT code's match a calculation with all the electrons."}, "notes": ["A Bader charge is not an oxidation state: in a salt it's usually smaller, and in an alloy it also counts how the atoms share the space.", "Our own script averages the atoms' charges, and gives any maximum of the density on a bond between two like atoms of a non-metal or metalloid to those atoms.", "The remaining notes are on the crystal's structure and ground state.", "In our tests on five chlorides and bromides, the gap in r²SCAN with a U was up to 1.5 eV too narrow. We have tested no fluoride, whose gap may be several eV too narrow.", "r²SCAN+U+rVV10 can choose the wrong magnetic order, or give one to a crystal that really has none.", "A U can give moments to a compound with one d electron that really has none, as it does the metal SrVO₃, and VO₂, whose ions really pair."], "structure": {"cell": {"a": 7.192, "c": 9.827}, "sites": [["Cs", "4b", 0, 0.5, 0], ["V", "2a", 0, 0, 0.2512], ["Cl", "2a", 0, 0, 0.017], ["Cl", "8c", 0.2308, 0.2308, 0.2504], ["F", "2a", 0, 0, 0.4315]], "relaxed_in": "r²SCAN+U+rVV10 (U = 1 eV on V)", "starting_structure": "a calculated one from the Alexandria database"}, "values": {"mean_charges_e": {"Cs": 0.88, "V": 2.05, "Cl": -0.64, "F": -0.63}, "mean_basin_volumes_Å3": {"Cs": 35.9, "V": 7.9, "Cl": 30.4, "F": 17.5}}, "ground_state": {"method": "r²SCAN+U+rVV10", "program": "our DFT code", "energy_above_hull_meV_per_atom": 2, "magnetic_order": "antiferromagnetic"}, "notes_on_the_results": {"notes": ["The basins leave out 2% of the cell, where the density is under 0.001 electrons per bohr³.", "The remaining notes are on the crystal's structure and ground state.", "The spins lie 7.1 Å or more apart and hardly couple, so they would be paramagnetic at all but the lowest temperatures."]}, "run_times": {"this_property": ["Our DFT code, r²SCAN+U+rVV10 single point with Bader charges (18 atoms, 72 k-points, spin-polarised): 58 s on 16 vCPUs (Intel Xeon)."]}}